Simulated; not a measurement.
{"property": "adsorption energy", "adsorbate": "pyridine", "adsorbate_name": "pyridine", "adsorbate_formula": "C5H5N", "surface": "bare IrO₂(110)", "series": ["Adsorption of pyridine on the bare (110) faces of rutile oxides, changing the metal"], "definition": "The energy of the slab with one adsorbate, less those of the relaxed clean slab and the free adsorbate, so that a negative one means binding. It has no zero-point, thermal or spin–orbit term.", "method": "Plane-wave PAW DFT, with a dipole correction and Gaussian smearing of 0.2 eV, extrapolated to none. r²SCAN+rVV10 relaxed the slabs at a cutoff of 570 eV with a shifted 2×2 mesh, and their energies are single points with a Γ-centred 3×3 mesh. rev-vdW-DF2 and vdW-DF2 each relaxed the lowest structure and its references again, with no search of its own (so a looser form may be lower in it) and with the slab scaled to its own lattice, at 510 eV (570 for vdW-DF2). The free adsorbate is in a box, at Γ with 0.01 eV of smearing, relaxed from a conformer that the learned potential OrbMol chose. The DFT code's cutoffs are the middle of a smooth edge, and its single points have its search for lower electronic states. The slab's runs have no spin.", "slab": "The slab was cut from the bulk crystal, with 3 trilayers. The lowest is held at the bulk's places. Its cell has 72 O and 36 Ir, and one adsorbate on one side, which is 0.83 per nm².", "search": "The learned potential PET-MAD with D3 and another learned potential proposed poses from 240 starts and 64 further moves. DFT took a few steps in 10 trials, and went on to relax 3. The search was for the whole molecule, and didn't look for its reactions, whose products may lie much lower. Starts were put in contact, so a barrier may lie between the gas and a structure here.", "known_errors": "Against 5 measured energies of small molecules on RuO₂, IrO₂ and TiN, r²SCAN+rVV10 failed our check. It missed them by 0.47 eV on average (41% of their mean), mostly binding too strongly. The other methods' errors in the energies were 31% in rev-vdW-DF2, 17% in vdW-DF2 and 36% in RPBE. Against the RPA on its own structures, on Cu, Ru, Mo and TiN, r²SCAN+rVV10 bound molecules more strongly by 0.42 eV on average (44%, in 38 cases), and atoms and radicals by 0.45 eV (12%, in 17). rev-vdW-DF2 did so by 21% and 13%. In 70 random cases, two searches that were at least as thorough as this one differed by over 0.05 eV in five (by up to 1.2 eV, or about 50%), and in a sixth only one of them found a minimum with the molecule whole. So a lower structure is missed in a few per cent or more. In 25 cases, 1.3 to 2 times the area moved the energy by 0.02 eV on average (1%), and 0.19 at most. On ten metallic faces two more held layers moved CO's and O's energies by 0.06 eV on average (2%), and by 0.13 at most.", "notes": ["This thin slab shears by about 0.2 Å across its rows, which a thick one may not."], "adsorption_energy_eV": {"r²SCAN+rVV10": -2.9, "rev-vdW-DF2": -2.66, "vdW-DF2": -2.32}, "agreement": "The 3 functionals agree on the sign. They span 0.58 eV, or 20% of r²SCAN+rVV10's value.", "log10_of_the_desorption_rate_per_s": {"about": "Only an estimate, which takes the binding energy for the barrier. Its prefactor of 1e16 per second is assumed, and could be off by two or three powers of ten. Each 0.1 eV of error in the energy is about another, and r²SCAN+rVV10 mostly binds too strongly, so the true rate is probably higher, and may lie outside the range. A reaction may come first.", "150 °C": {"r²SCAN+rVV10": -19, "range_over_the_functionals": [-19, -12]}, "300 °C": {"r²SCAN+rVV10": -10, "range_over_the_functionals": [-10, -4]}}, "in_r²SCAN+rVV10": {"geometry": {"about": "A bond here is a distance within 0.4 Å of the sum of two covalent radii, or 0.3 Å with H.", "binding": "Its N is bonded to 1 Ir of the surface.", "bonds_to_the_surface": {"adsorbate N (which had bonds to 2 C) to surface Ir (which had 5 O among its neighbours)": {"ang": [2.06], "bond_index_ICOBI": [0.51]}}, "height_of_its_lowest_N_over_the_outermost_O_ang": 0.9, "its_most_changed_bonds_free_and_adsorbed_ang": {"C–N": [[1.334, 1.348], [1.334, 1.348]]}, "angles_free_and_adsorbed_deg": {"at its bonded N": [[117.1], [118.6]]}, "largest_move_in_the_slab_but_for_H_ang": {"O": 0.15}, "shortest_distance_to_its_periodic_images_ang": 7.12}, "parts_of_the_energy_eV": {"straining_the_slab": 0.18, "straining_the_adsorbate": 0.04, "joining_the_two_in_those_shapes": -3.12}, "rVV10's_term_within_the_whole_eV": -0.42, "bader_charges_e": {"net_on_the_adsorbate's_atoms": 0.24, "at_its_closest_bonds_before_and_after": {"adsorbate N (which had bonds to 2 C)": [-1.24, -1.26], "surface Ir (which had 5 O among its neighbours)": [1.64, 1.72]}}, "dipole_of_the_free_adsorbate_debye": 2.27, "work_function_clean_and_covered_eV": [6.08, 4.7], "d_band_centre_of_the_clean_site_from_the_fermi_level_eV": {"Ir": -1.92}, "other_relaxed_structures": [{"binding": "Its N is bonded to 1 Ir of the surface; 2 of its C are each bonded to 1 Ir of the surface.", "closest_bonds": ["adsorbate N (which had bonds to 2 C) to surface Ir (which had 5 O among its neighbours), 2.11 Å", "adsorbate C (which had bonds to 1 C, 1 H and 1 N) to surface Ir (which had 5 O among its neighbours), 2.33 Å"], "energy_from_the_same_zero_eV": -2.54}], "structure": {"about": "In Å, from the slab's nearest atom, with z along the outward normal.", "cell_ang": [[11.395, 0.0, 0.0], [-4.374, 10.522, 0.0], [0.0, 0.0, 30.0]], "adsorbate": ["C -0.04 -0.04 4.83", "C -1.22 -0.14 4.12", "C -1.18 -0.14 2.73", "N -0.02 -0.04 2.05", "C 1.13 0.07 2.75", "C 1.15 0.06 4.13", "H -0.05 -0.04 5.92", "H -2.18 -0.23 4.60", "H -2.09 -0.25 2.16", "H 2.04 0.18 2.18", "H 2.10 0.15 4.63"], "nearest_atoms_of_the_slab": ["Ir 0.00 0.00 0.00", "O 1.99 0.13 -0.01", "O -2.00 -0.13 -0.07", "O -4.36 -0.85 1.16", "O -1.75 -2.62 1.15", "O 4.38 0.88 1.16", "O 1.76 2.64 1.16", "Ir -3.07 -1.76 -0.02", "O -0.65 1.89 0.03", "O 0.65 -1.89 -0.04", "Ir 3.07 1.75 -0.02", "Ir 2.63 -1.77 -0.11", "Ir -2.64 1.75 -0.11", "O 4.61 -1.63 0.04", "O -4.62 1.62 -0.03"]}}, "as_the_other_functionals_relaxed_it": {"rev-vdW-DF2": {"lattice_longer_by_percent": 0.6, "bond_from_its_N_to_Ir_ang": 2.07}, "vdW-DF2": {"lattice_longer_by_percent": 3.3, "bond_from_its_N_to_Ir_ang": 2.14}}, "orbital_levels_from_the_vacuum_eV": {"about": "An empty level within 1.2 eV of the vacuum is left out.", "r²SCAN+rVV10": {"free_adsorbate": {"highest_filled": -6.22, "lowest_empty": -1.66}}}, "runs_below": "They are those on the slab with its adsorbate, and any that ran out of memory. The references' had like inputs, and are left out with their warnings. The first steps were stopped after six on purpose, which the DFT code can call a failure.", "run_times": ["relaxations with a learned potential, and not DFT (119 atoms): 29 s on one shared H100.", "search for poses with the learned potential PET-MAD-S 1.6.0 and D3 (119 atoms): 1,362 s on 16 vCPUs (AMD EPYC).", "r²SCAN+rVV10 first steps from several poses in the DFT code, 3 runs (119 atoms): 935 to 1,275 s each on 8 vCPUs (AMD EPYC, Intel Xeon).", "r²SCAN+rVV10 relaxation, 3 runs (119 atoms): 463 to 1,217 s each on 8 vCPUs (AMD EPYC, Intel Xeon).", "r²SCAN+rVV10 single point, 2 runs (119 atoms): 279 to 746 s each on 16 vCPUs (AMD EPYC, Intel Xeon).", "rev-vdW-DF2 relaxation (119 atoms): 888 s on 8 vCPUs (Intel Xeon).", "rev-vdW-DF2 single point (119 atoms): 96 s on 16 vCPUs (Intel Xeon).", "vdW-DF2 relaxation (119 atoms): 568 s on 8 vCPUs (Intel Xeon).", "vdW-DF2 single point (119 atoms): 146 s on 16 vCPUs (Intel Xeon)."]}